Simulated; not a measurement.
{"formula": "ZnSiAs2", "space_group": "I-42d", "property": "phonon-limited carrier mobility", "of": {"carriers": "electrons"}, "method": {"name": "Iterated Boltzmann equation with all phonons and electron–phonon matrix elements in PBEsol at the structure given, dipoles and quadrupoles included, on bands that our own script fitted to HSE06's, with spin–orbit coupling in the bands but not in the permittivities", "program": "ABINIT 10.8.3, and our DFT code for HSE06's bands", "known_error": "It leaves out defects, dopants and two-phonon scattering, and in our tests on ten mobilities it gave 0.7 to 3.2 times the measured value, and typically 1.7 times."}, "notes": ["The conductivity mass is the harmonic mean over three axes.", "Values without an axis are means over directions.", "The acoustic phonons' share is that of the resistivity's mean over directions, on the coarser mesh of wavevectors.", "The remaining notes are on the crystal's structure and ground state.", "The gap in r²SCAN is typically 20 to 30% too narrow, by our tests."], "caution": "Some of these results are doubtful; see the notes after them.", "structure": {"cell": {"a": 5.606, "c": 10.926}, "sites": [["Zn", "4a", 0, 0, 0], ["Si", "4b", 0, 0, 0.5], ["As", "8d", 0.2628, 0.25, 0.125]], "relaxed_in": "r²SCAN", "starting_structure": "a calculated one from the Materials Project"}, "values": {"drift_mobility_300K_cm2_per_V_s": 510, "drift_mobility_by_axis_300K_cm2_per_V_s": {"a": 620, "c": 300}, "weighted_mobility_300K_cm2_per_V_s": 210, "diffusion_coefficient_300K_cm2_per_s": 13, "momentum_relaxation_time_300K_fs": 100, "acoustic_branches_share_of_resistance_to_nearest_5_percent": 15, "conductivity_mass_300K_in_electron_masses": 0.35, "conductivity_mass_by_axis_300K_in_electron_masses": {"a": 0.3, "c": 0.57}, "density_of_states_mass_of_all_valleys_300K_in_electron_masses": 0.54, "effective_density_of_states_300K_1e19_per_cm3": 1.0, "modelled_seebeck_coefficient_at_1e18_per_cm3_300K_microvolt_per_K": -390, "modelled_highest_power_factor_300K_microwatt_per_cm_K2": 33, "electronic_permittivity": 10.9, "static_permittivity": 12.5, "highest_phonon_energy_meV": 51}, "ground_state": {"method": "r²SCAN", "program": "our DFT code", "energy_above_hull_meV_per_atom": 0, "magnetic_order": "none"}, "notes_on_the_results": {"notes": ["The power factor isn't converged with the carriers' mesh of wavevectors.", "Of the electrons, 68% lie in one valley at Γ and 32% in four valleys near k = (0.15, 0, 1) in the cell's reciprocal vectors (40 meV further from the gap). HSE06 can misplace one valley against another by 0.1 eV, which could change the mobility severalfold. The valleys' places and number are PBEsol's.", "The permittivities are PBEsol's, with its gap widened by 0.71 eV, as much as HSE06 widens it between PBEsol's edges. 1/ε∞ − 1/ε₀, together with the polar phonons' energy, sets how strongly those of long wavelength scatter. At shorter wavelengths the scattering keeps more of PBEsol's own screening.", "The Seebeck coefficient and the power factor are from a model with these carriers alone, in which the conductivity is a power of the energy, fitted to the Boltzmann equation's solution. The power factor is the highest within the doping that the model covers, at about 2 × 10¹⁹ per cm³. The model leaves out scattering by dopants, screening by their carriers, and phonon drag. In our tests on 19 samples of seven crystals, within the doping that it covers, it gave 0.3 to 1.4 times the measured Seebeck coefficients, and typically 0.8 times. It gave 1.2 to 6 times four measured power factors. With a third as many wavevectors the power factor is 32% higher, so it isn't converged and is probably too high.", "With PBEsol's own bands (conductivity mass 0.37 mₑ) and electronic permittivity (12.9), the mobility would be about the same. With a third as many wavevectors for the carriers, the mobility is 21% higher, so a finer mesh would probably lower it further. That is for the mean. The coarser mesh gives 750 in the basal plane and 370 along c."]}, "run_times": {"this_property": ["ABINIT, PBEsol search for band valleys with its ground state (8 atoms, bands with spin–orbit coupling): 60 min on 32 vCPUs (AMD EPYC).", "ABINIT, PBEsol DFPT electron–phonon coupling with its ground state and iterative Boltzmann mobilities (8 atoms, 3×3×3 q-mesh, k-meshes up to 38×38×38 near the band edge, bands with spin–orbit coupling): 3.5 h on 60 vCPUs (AMD EPYC)."]}}